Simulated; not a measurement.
{"formula": "La2InGe2", "space_group": "P4/mbm", "property": "optical response and colour of a metal", "method": {"name": "r²SCAN", "program": "dft", "known_error": "In our tests on 21 metals, its reflectance near 633 nm missed the measured one by 4 percentage points in the median, but by 19 to 28 in copper, TiN and AuAl₂, and in an earlier test by 38 in VN."}, "notes": ["The spectrum is that of independent particles, without local fields or spin–orbit coupling. The free electrons' damping isn't calculated, but taken as 0.1 eV. The transitions between bands are smeared by 0.1 eV, and their lifetimes, which would smooth peaks and dips, are left out.", "A reflectance is a flat surface's at normal incidence, and the colour is that of its mirror reflection in daylight. They and ε are means over polarisations. The film is free-standing and has that mean ε, and the sunlight is AM1.5G. The sphere is far smaller than the wavelength, and a value for a range is a mean over photon energy.", "r²SCAN misplaces the f levels of La, so the transitions from or to them are unreliable.", "The lowest plasmon is taken as the first energy at which ε₁ rises through zero with an ε₂ under 2, or under 5 if that zero is sharp. The strongest peak of energy loss can lie far higher. Over 8 eV ε₁ often grazes zero, so the plasmon can be many eV wide, and another zero could have counted. Its energy hasn't been tested against measurement."], "caution": "The crystal's structure or ground state is in some doubt; see the notes after the results.", "structure": {"cell": {"a": 7.729, "c": 4.446}, "sites": [["La", "4g", 0.1809, 0.6809, 0], ["In", "2b", 0, 0, 0.5], ["Ge", "4h", 0.3848, 0.8848, 0.5]], "relaxed_in": "r²SCAN", "starting_structure": "a calculated one from the Materials Project"}, "values": {"unscreened_plasma_energy_of_free_electrons_eV": 3.13, "least_unscreened_plasma_energy_over_polarisations_eV": 2.68, "polarisation_of_plasmon_and_onset": "along c", "lowest_plasmon_eV": 13.58, "interband_onset_eV": null, "reflectance_percent": {"450 nm": 50, "550 nm": 54, "633 nm": 55, "650 nm": 55}, "permittivity_at_633_nm": {"ε1": 3.1, "ε2": 24}, "interband_ε2": {"0.5 eV": 18, "0.75 eV": 21, "1 eV": 27, "1.25 eV": 36, "1.5 eV": 30, "2 eV": 23, "3 eV": 15, "5 eV": 7.1}, "colour_CIELAB": {"L*": 78, "a*": 0, "b*": 4, "C*": 4}, "sunlight_absorbed_by_an_opaque_piece_percent": 45, "daylight_through_a_10_nm_film_percent": 21, "width_of_hyperbolic_range_eV": 0.0, "absorption_of_a_small_sphere_in_water_um2_per_um3": {"400 to 700 nm": 14, "700 to 1350 nm": 4.3}, "mean_interband_ε2_from_800_to_2500_nm": 27}, "ground_state": {"method": "r²SCAN", "program": "dft", "energy_above_hull_meV_per_atom": 0, "magnetic_order": "none"}, "notes_on_the_results": {"notes": ["The free electrons' plasma energy is 3.13 eV (2.7 across c and 3.9 along c). The plasmon is given for light polarised along c, where the crystal conducts best. That polarisation's ε₁ first rises through zero at 0.82 eV, but with an ε₂ of 15 that is too damped to count as a plasmon. The lowest zero that is sharp, or has little loss, is the plasmon at 13.58 eV.", "Up to 8 eV, the mean ε₂ of the transitions between bands has a local peak of 36 at 1.3 eV. For light polarised along c, the ε₂ of the transitions between bands is already over 1 at 0.3 eV, the lowest energy that is looked at, so no onset is given. A clear window, in which it stays under 1 just above the plasmon, is looked for only where the plasmon lies under 5 eV.", "At 633 nm, by axis, ε is 5.5 + 28i across c and −1.7 + 15i along c. Depending on the polarisation, it reflects 56% across c and 51% along c, a contrast of 6 points by the unrounded values.", "The absorption of a small sphere of it in water has no strong, clear peak between 0.5 and 5 eV, but rises to 70 μm² per μm³ by 5 eV. The sphere's plasmon needs ε₁ near −3.5 and a small ε₂.", "From 2.35 eV to 4.65 eV, ε₁ is negative for one polarisation and positive for another, and that is the widest of several such stretches. But to count as hyperbolic it has to be larger in size than ε₂ in both, and no such range is 0.05 eV wide. Within that stretch it comes nearest at 3.43 eV, where ε is −4.0 + 13i across c and 2.9 + 9.2i along c.", "The remaining notes are on the crystal's structure and ground state.", "Learned potentials relaxed some other structures of this formula and put them higher, and DFT didn't calculate them, so one may still be lower."]}, "run_times": {"this_property": ["r²SCAN single point with independent-particle optics (10 atoms, 216 k-points, 121 empty bands): 15 min on 4 vCPUs (AMD EPYC)."]}}